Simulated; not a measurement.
{"formula": "Y2FePt4Si3", "space_group": "P-4m2", "property": "electric field gradients and quadrupole couplings", "method": {"name": "r²SCAN", "program": "dft", "known_error": "These runs use the DFT code's usual PAW data, as the ground state did."}, "notes": ["The gradients are for atoms at rest. Vzz is the tensor's principal value of largest size. A site's number counts its element's sites in the structure's order.", "Spin–orbit coupling is left out, which can move the gradients at and beside Pt. In our tests it moved some heavy elements' by next to nothing, and Bi's in Bi₂Se₃ by over half.", "The gradients are those of the magnetic state, whose order, uneven filling of the orbitals or slight distortion can give a site a gradient or an asymmetry that the structure's symmetry forbids. Where it makes a site's atoms differ, the largest is given.", "The remaining notes are on the crystal's structure and ground state.", "r²SCAN puts the magnetic metals Cr, Fe and Co too low in energy beside many of their compounds, so one that has been made can seem unstable, most of all where that element is among its competing phases.", "r²SCAN can give a metal moments that are too large, or that the real one lacks, and can choose the wrong order."], "caution": "Some of these results are doubtful; see the notes after them.", "structure": {"cell": {"a": 4.148, "c": 10.009}, "sites": [["Y", "2g", 0, 0.5, 0.2457], ["Fe", "1a", 0, 0, 0], ["Pt", "1c", 0.5, 0.5, 0.5], ["Pt", "1d", 0, 0, 0.5], ["Pt", "2g", 0, 0.5, 0.8676], ["Si", "1b", 0.5, 0.5, 0], ["Si", "2g", 0, 0.5, 0.6343]], "relaxed_in": "r²SCAN", "starting_structure": "a calculated one from the Alexandria database"}, "values": {"sites": {"Y": {"Vzz_1e21_V_per_m2": 2.71, "asymmetry": 0.73}, "Fe": {"Vzz_1e21_V_per_m2": -1.21, "asymmetry": 0.0}, "Pt1": {"Vzz_1e21_V_per_m2": -6.14, "asymmetry": 0.0, "Vzz_axis": "along c"}, "Pt2": {"Vzz_1e21_V_per_m2": -6.12, "asymmetry": 0.0, "Vzz_axis": "along c"}, "Pt3": {"Vzz_1e21_V_per_m2": -12.1, "asymmetry": 0.69, "Vzz_axis": "at right angles to c"}, "Si1": {"Vzz_1e21_V_per_m2": 0.67, "asymmetry": 0.0}, "Si2": {"Vzz_1e21_V_per_m2": -1.78, "asymmetry": 0.2}}}, "ground_state": {"method": "r²SCAN", "program": "dft", "energy_above_hull_meV_per_atom": 12, "magnetic_order": "antiferromagnetic"}, "notes_on_the_results": {"notes": ["At Pt2, a coarser mesh of k-points changes the gradient by 6%.", "By Löwdin's projections in the DFT code, Pt1's d orbitals hold 8.99 electrons, and dxy + dx²−y² − (dxz + dyz)/2 − dz² is −0.03, with z along the axis of Vzz; Pt2's d orbitals hold 8.99 electrons, and dxy + dx²−y² − (dxz + dyz)/2 − dz² is −0.02, with z along the axis of Vzz; Pt3's d orbitals hold 8.95 electrons, and dxy + dx²−y² − (dxz + dyz)/2 − dz² is −0.01, with z along the axis of Vzz. These counts move charge from anions to cations, so they compare only between sites with like neighbours, and to about 0.03 electron. A positive imbalance makes Vzz more positive, but uneven p orbitals, which aren't counted, often outweigh it.", "The gradient at Pt1, Pt2 and Pt3 is what is left of large parts that cancel.", "At Y, Fe, Si1 and Si2, a coarser mesh of k-points may change the gradient by up to a quarter, or by 0.04 × 10²¹ V/m² where it is small.", "We haven't compared a gradient at Pt1, Pt2 and Pt3 with measurement, so the known error doesn't cover it."]}, "run_times": {"this_property": ["r²SCAN single point with electric field gradients (20 atoms, 576 k-points, spin-polarised): 7.0 min on 16 vCPUs (Intel Xeon).", "r²SCAN single point with electric field gradients on a coarser k-mesh as a check (20 atoms, 288 k-points, spin-polarised): 9.2 min on 4 vCPUs (Intel Xeon).", "r²SCAN single point (20 atoms, 288 k-points, spin-polarised): 96 s on 16 vCPUs (Intel Xeon).", "Together these used 2.9 vCPU-hours."]}}